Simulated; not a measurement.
{"formula": "PbTe", "space_group": "Fm-3m", "property": "the gap's shift by zero-point motion and by warming, and its slope", "method": {"name": "the gap with temperature, starting from the crystal as relaxed in r²SCAN+rVV10", "program": "VASP 6.6.1; our DFT code; the learned potential PET-OMAD; the learned potential PET-MAD", "settings": {"functional": "r2SCAN"}, "run_in": "r²SCAN", "by_quantity": ["band gap: r²SCAN+rVV10's gap plus its shift to 300 K, by r²SCAN's harmonic phonons, and in part a learned potential's expansion of a structure that it relaxed and DFT didn't", "slope of the gap with temperature, zero-point shift of the gap: r²SCAN's harmonic phonons, and in part a learned potential's expansion of a structure that it relaxed and DFT didn't"], "in_general": "Second-order perturbation theory (Allen, Heine and Cardona, non-adiabatic) shifts the ground state's band edges by PBEsol's or r²SCAN's harmonic phonons, corrected for long polar waves. Thermal expansion comes from a learned potential, which relaxes the crystal itself, and its effect from the ground state's method. Anharmonicity, spin–orbit coupling and excitons are omitted. PBE's zero-point shifts mostly lie within 25% of measured ones (Miglio and others, 2020), and slopes are usually too gentle. A run that names no functional takes r²SCAN where the tool allows that for the crystal, and otherwise PBEsol. In our tests on 15 crystals, r²SCAN's zero-point shifts were 40% over measured ones at the median. PBEsol's shifts are ABINIT's or Quantum ESPRESSO 7.5's, with our own pseudopotentials. r²SCAN's are VASP's, from displaced supercells. Our scripts join the sums and work out α, the expansion, supercells' force constants and, outside ABINIT, the longest waves."}, "values": {"zero-point_shift_of_the_gap_with_r²SCAN's_phonons_in_meV": -14, "shift_of_the_gap_at_300_K_from_the_static_crystal's_with_r²SCAN's_phonons_in_meV": -4, "change_of_the_gap_with_temperature_near_300_K_with_r²SCAN's_phonons_in_meV/K": 0.028, "change_of_the_gap_with_temperature_near_300_K_at_a_fixed_lattice_with_r²SCAN's_phonons_in_meV/K": -0.082, "zero-point_shift_of_the_gap_at_a_fixed_lattice_with_r²SCAN's_phonons_in_meV": -20, "shift_of_the_gap_at_300_K_at_a_fixed_lattice_with_r²SCAN's_phonons_in_meV": -40, "band_gap_at_300_K_with_r²SCAN's_phonons_in_eV": 1.01, "Fröhlich_coupling_α_of_the_more_strongly_coupled_carrier_with_r²SCAN's_phonons": 0.5}, "structure": {"cell": {"a": 6.492}, "sites": [["Pb", "4a", 0, 0, 0], ["Te", "4b", 0.5, 0.5, 0.5]], "relaxed_in": "r²SCAN+rVV10", "starting_structure": "a measured one from the Crystallography Open Database"}, "notes_on_the_results": {"notes": ["The gap with temperature, by the non-adiabatic theory of Allen, Heine and Cardona in VASP, with r²SCAN's electrons and harmonic phonons in the ground state's own cell. Between the ground state's band edges this calculation has a gap of 1.05 eV.", "At a fixed lattice, zero-point motion moves the valence edge (at L) by +7 meV and the conduction edge (at L) by −13, and so the gap by −20. At 300 K these are −1, −40 and −40 meV.", "For comparison, the long-range field of polar phonons alone would bind a hole by 6 meV (α = 0.43, with ⟨√m⟩² = 0.13 electron masses), and an electron by 7 meV (α = 0.47, with ⟨√m⟩² = 0.16 electron masses). That is Fröhlich's αħω, with ε∞ = 23.5, ε₀ = 256.5 and a mean polar phonon of 15 meV. The Born charges and ε∞ are by perturbation theory in our DFT code, with r²SCAN.", "The phonons' mean energy is 9 meV. The atoms' root mean square displacements along one axis at 0 and 300 K are, in pm: Te 4.2 and 10.7; Pb 4.2 and 13.5.", "The thermal expansion is by the quasi-harmonic approximation to first order, in the learned potential PET-OMAD, on a structure that the potential relaxed and DFT didn't. Put on the ground state's own cell, it changes the volume by +0.30% at 0 K and +1.72% at 300 K. In r²SCAN+rVV10 that moves the gap by +6 and +36 meV, with a slope of +0.109 meV/K near 300 K. A second learned potential, PET-MAD, gives its own expansion, likewise of a structure that it relaxed, by which the gap in r²SCAN+rVV10 moves by +7 and +50 meV, with a slope of +0.148 meV/K. Such potentials' expansions are typically 10 to 20% off measurement.", "In all, the gap lies −14 meV from the static crystal's at 0 K, and −4 meV at 300 K. Near 300 K it changes by +0.028 meV/K: −0.082 by vibrations and +0.109 by expansion. With r²SCAN+rVV10's static gap of 1.02 eV, that leaves 1.01 eV at 300 K.", "The phonons were calculated in one supercell, of 128 atoms and with one wave vector for its electrons, and interpolated to a mesh of 24×24×24, with a correction for longer polar waves. Halving that mesh moves the shifts at 0 and 300 K by 12 and 6 meV, and the slope by 0.03 meV/K. Spin–orbit coupling is left out, which with Te and Pb can change an edge and its shift.", "In a first supercell, of 54 atoms, a phonon branch came out imaginary or nearly so between the calculated wave vectors, so the run was repeated in one of 128 atoms, whose result this is. The first supercell's shifts at a fixed lattice, at 0 and 300 K, were −20 and −36 meV, with a slope of −0.071 meV/K."], "on_the_method": {"caveats": ["In a first supercell, of 54 atoms, a phonon branch came out imaginary or nearly so between the calculated wave vectors, so the run was repeated in one of 128 atoms, whose result this is.", "A second learned potential, PET-MAD, gives its own expansion, likewise of a structure that it relaxed, by which the gap in r²SCAN+rVV10 moves by +7 and +50 meV, with a slope of +0.148 meV/K. Such potentials' expansions are typically 10 to 20% off measurement."]}}, "run_times": {"this_calculation": ["Our DFT code, r²SCAN single point (2 atoms, 7×7×7 k-mesh): 1 s on 4 vCPUs (Intel Xeon).", "Our DFT code, r²SCAN DFPT permittivity and Born charges with their ground state (2 atoms, 7×7×7 k-mesh, 12×12×12 non-uniform k-mesh for the field's response in a reduced basis): 47 s on 4 vCPUs (Intel Xeon).", "The learned potential PET-OMAD, relaxation, and quasi-harmonic phonons in supercells (2-atom unit cell): 38 s on 4 vCPUs (AMD EPYC).", "Our DFT code, r²SCAN+rVV10 single point, 7 runs (2 atoms, 8×8×8 k-mesh): 2 to 7 s each on 4 vCPUs, summing to 36 s.", "Our DFT code, r²SCAN+rVV10 single point with band energies, 7 runs (2 atoms, 5×5×5 k-mesh, bands at 32 k-points): 2 to 7 s each on 4 vCPUs, summing to 28 s.", "The learned potential PET-MAD, relaxation, and quasi-harmonic phonons in supercells (2-atom unit cell): 42 s on 4 vCPUs (AMD EPYC)."]}}